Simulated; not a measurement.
{"formula": "La4Pd5Au2", "space_group": "P2/m", "property": "electric field gradients and quadrupole couplings", "method": {"name": "r²SCAN", "program": "our DFT code", "known_error": "These runs use's own PAW data, which differ from the ground state's."}, "notes": ["The gradients are for atoms at rest. Vzz is the tensor's principal value of largest size. A coupling is the size of eQVzz/h, for the isotope's tabulated quadrupole moment Q (Stone, IAEA, INDC(NDS)-0833, 2021). A site's number counts its element's sites in the structure's order.", "Spin–orbit coupling is left out, which can move the gradients at and beside Au. In our tests it moved some heavy elements' by next to nothing, and Bi's in Bi₂Se₃ by over half."], "caution": "Some of these results are doubtful; see the notes after them.", "structure": {"cell": {"a": 7.367, "b": 4.057, "c": 8.574, "beta": 91.46}, "sites": [["La", "2m", 0.2437, 0, 0.6207], ["La", "2m", 0.2533, 0, 0.1153], ["Pd", "1b", 0, 0.5, 0], ["Pd", "2n", 0.0245, 0.5, 0.3271], ["Pd", "2n", 0.3506, 0.5, 0.8786], ["Au", "2n", 0.4018, 0.5, 0.3608]], "relaxed_in": "r²SCAN", "starting_structure": "a calculated one from the Alexandria database"}, "values": {"sites": {"La1": {"Vzz_1e21_V_per_m2": -4.5, "asymmetry": 0.74, "isotope": "139La", "quadrupole_coupling_size_MHz": 22.4, "highest_NQR_line_MHz": 4.52}, "La2": {"Vzz_1e21_V_per_m2": -4.82, "asymmetry": 0.27, "isotope": "139La", "quadrupole_coupling_size_MHz": 24.0, "highest_NQR_line_MHz": 5.11}, "Pd1": {"Vzz_1e21_V_per_m2": -24.1, "asymmetry": 0.44, "isotope": "105Pd", "quadrupole_coupling_size_MHz": 385, "highest_NQR_line_MHz": 112}, "Pd2": {"Vzz_1e21_V_per_m2": -17.3, "asymmetry": 0.69, "isotope": "105Pd", "quadrupole_coupling_size_MHz": 276, "highest_NQR_line_MHz": 76.9}, "Pd3": {"Vzz_1e21_V_per_m2": -16.5, "asymmetry": 0.81, "isotope": "105Pd", "quadrupole_coupling_size_MHz": 263, "highest_NQR_line_MHz": 71.6}, "Au": {"Vzz_1e21_V_per_m2": 30.5, "asymmetry": 0.49, "Vzz_axis": "along b", "isotope": "197Au", "quadrupole_coupling_size_MHz": 403, "highest_NQR_line_MHz": 210}}}, "ground_state": {"method": "r²SCAN", "program": "our DFT code", "energy_above_hull_meV_per_atom": 6, "magnetic_order": "none"}, "notes_on_the_results": {"notes": ["By Löwdin's projections in our DFT code, Au's d orbitals hold 9.62 electrons, and dxy + dx²−y² − (dxz + dyz)/2 − dz² is +0.01, with z along the axis of Vzz. These counts move charge from anions to cations, so they compare only between sites with like neighbours, and to about 0.03 electron. A positive imbalance makes Vzz more positive, but uneven p orbitals, which aren't counted, often outweigh it.", "The gradient at Pd1, Pd2 and Pd3 is what is left of large parts that cancel. In our repeats of gradients over 0.3 × 10²¹ V/m² that passed our other checks, our DFT code's and VASP's sizes differed by over a quarter at 3 of 36 sites of Pd.", "The gradient at Au is less sure than the known error says. Those of linear gold(I) were 11 to 38% too small, and those of square-planar gold(III) up to 1.9 mm/s off, most of all where the measured one is near zero.", "At La1, La2, Pd1, Pd2 and Pd3, a coarser mesh of k-points may change the gradient by up to a quarter, or by 0.04 × 10²¹ V/m² where it is small.", "Where the asymmetry is near 1, Vzz's sign and axis say little."]}, "run_times": {"this_property": ["Our DFT code, r²SCAN single point with electric field gradients (11 atoms, 756 k-points): 46 s on 16 vCPUs (Intel Xeon).", "Our DFT code, r²SCAN single point with electric field gradients on a coarser k-mesh as a check (11 atoms, 360 k-points): 75 s on 4 vCPUs (Intel Xeon).", "Our DFT code, r²SCAN single point (11 atoms, 360 k-points): 25 s on 16 vCPUs (AMD EPYC).", "Together these used 24 vCPU-minutes."]}}